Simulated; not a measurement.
{"fragment": "SiH3N(CH3)2", "formula": "SiC2H9N", "covered_by": "F*, 18 in the cell, or 13.2 a nm²", "face": "C54-TiSi₂(111)", "about": "Part of a network of reactions for the thermal atomic layer deposition of TiSi2 on itself. The slab was cut from the crystal at rev-vdW-DF2's lattice (a = 4.805, b = 8.267, c = 8.541 Å), and is 6.9 Å thick, with its lowest 42% of atoms held and Si outermost. In rev-vdW-DF2 it had the lowest surface energy of 26 endings of 9 low-index faces that aren't polar, each in its smallest cell, at chemical potentials midway between those of the film's equilibria with its two neighbouring solids. In rev-vdW-DF2's tests of this slab with Cl, CO and an adatom, a finer k-mesh than the energies' moved an energy of adsorption by up to 0.01 eV (1.1%), a wider cell (where the site was the same) by 0.006 eV (0.5%), and more held layers by 0.04 eV (3.5%), where the percentages are of those energies' mean size. The film is taken to be this form of the crystal, though it may grow in another, or be amorphous.", "method": "Plane-wave PAW DFT in our DFT code. rev-vdW-DF2 made the structures and vibrations, from starts that learned potentials proposed, and r²SCAN+rVV10, optB88-vdW and RPBE are single points on those structures. optB88-vdW is close kin to rev-vdW-DF2, so their agreement shows little. RPBE has no dispersion, so it binds large fragments too weakly, to the slab and to each other. A star marks what is adsorbed. Energies are electronic, with no zero-point energy unless they say so. PET-MAD ran with D3 dispersion. The slab is Ti24Si48, with its lowest 30 atoms held, in a cell of 1.36 nm² by 27.5 Å, with a dipole correction. Its k-mesh is 2×2 shifted for structures and 3×3 for energies, which are extrapolated from a Gaussian smearing of 0.2 eV. Each energy had a search for lower electronic states. rev-vdW-DF2's also tested for a magnet, and the other methods have spin only where it found one. In a bond or a structure the slab's atoms are marked (s) and the layer's (l), and z is from the slab's highest atom under the layer alone. Atoms count as bonded within 1.22 times the sum of their covalent radii plus 0.1 Å, and hollows of different stacking aren't told apart. Wavenumbers are with the slab held still, so by the reduced mass the stretch of a bond to one of its atoms is too low, by up to about half where that atom is much the lighter. The layer is held still too, so the stretch of a heavy atom's bond to one of its light atoms can be several times too low. The layer's copies are spectators, and whatever the equation names is added to them. Every structure has that same count, which stay whole on the slab but are arranged anew, and its energy is taken against the layer alone, as its own search arranged it, which needn't be the lowest way. What is added can squeeze the spectators into the rest of a small cell, which can cost more than on a wide face at this coverage. Only a metal atom that is added, bare or in a complex, may bond to spectators, and not if one of its ligands is their like. Any other bond to one counts as another species, and so as another step. Whether such a layer would form, or last at a process's temperature, isn't tested here.", "the_layer_alone_in_rev-vdW-DF2": {"copies_by_their_bonds": {"F to 1 Si and 1 Ti": 10, "F to 1 Si": 8}, "it_rebuilds_the_face": "It moves atoms of the slab by up to about 1.6 Å."}, "known_errors": ["Against 9 binding energies of H, O and small molecules on Ru, Rh and Ir, derived from measurements, the mean absolute error was 0.33 eV (29% of the mean size) in rev-vdW-DF2, 0.49 (43%) in r²SCAN+rVV10, 0.33 (29%) in optB88-vdW and 0.29 (25%) in RPBE. In rev-vdW-DF2, all of them were too strong. RPBE's error is mostly that of NH₃ and two alkanes, which it binds too weakly or not at all. In rev-vdW-DF2, 7 differences between them of over 0.2 eV (0.61 on average) were 25% off, and 100% had the right sign. So rev-vdW-DF2 missed our pass mark (0.2 eV and 25%, with differences under 50% off and 85% right in sign). Trends between faces are barely tested. No measured case had a halogen, a precursor or a large ligand, or was on Mo or a compound.", "That check is of clean faces. Among spectators only two values were checked, water's binding among O on Ru and CO's barrier to burning among O on Rh (with 0.44 of a layer, against the measured 0.5), and the mean absolute error was 0.18 eV (20% of the mean size) in rev-vdW-DF2, 0.33 (37%) in r²SCAN+rVV10, 0.18 (21%) in optB88-vdW and 0.27 (30%) in RPBE. These are too few for a pass.", "A lower arrangement may exist. A fragment that is no step's reactant has seldom had such a start.", "Of 161 random states and tops on covered faces, a search twice as long from another seed found one lower by over 0.1 eV for 29 (18%), by 1.12 eV at most, and only a higher one for 25. It found one for 1 of the 2 that had none.", "In 14 random cases with no spin in the narrower cells, VASP's r²SCAN+rVV10 gave the saddles' heights over their two ends within 0.008 eV of this program's on average (1.0% of their mean size), and 0.04 eV at worst."], "search": "The learned potential PET-MAD relaxed 112 starts, and then 144 changes to the lowest. The starts brought the free molecule down onto the layer or into a hole in it, or took its poses from the clean face, so a lower form may lie behind a barrier. Some were set aside, as it broke up (24 starts); one of the slab's atoms left its site (13 starts); it bonded to a spectator (1 start). Another learned potential relaxed the lowest again. DFT relaxed 7 of the proposed structures.", "reaction": "SiH3N(CH3)2(g) → SiH3N(CH3)2*", "its_energy_eV": {"covered": {"r²SCAN+rVV10": -1.84, "optB88-vdW": -1.87, "RPBE": -0.43, "signs": "agree"}}, "in_rev-vdW-DF2": {"bonded": "N to 1 Si", "bonds_to_the_slab_Å": {"N5–Si(s)": [1.99]}, "own_bonds_Å": {"C1–N5": 1.51, "N5–C6": 1.5, "N5–Si10": 1.85, "Si10–H11": 1.48, "Si10–H12": 1.49, "Si10–H13": 1.48}, "bader_charge_e": 0.15, "bader_charges_e": {"C1": 0.24, "N5": -1.51, "C6": 0.24, "Si10": 2.71}, "work_function_eV": {"the_layer_alone": 6.07, "with_it": 4.76}, "wavenumbers_cm-1": "86 96 108 146 201 210 217 266 299 306 343 442 611 663 696 845 898 914 925 975 1087 1091 1164 1199 1398 1422 1438 1445 1456 1464 2188 2243 2286 2952 2962 3031 3043 3080 3093", "to_the_nearest_spectators_Å": ["H8–F(l) 2.18", "H13–F(l) 2.34", "H2–F(l) 2.39"], "structure_Å": "C1 0.00 0.00 2.09; H2 0.37 1.01 1.90; H3 -1.07 -0.05 1.85; H4 0.15 -0.24 3.16; N5 0.78 -1.00 1.27; C6 2.24 -0.76 1.49; H7 2.53 0.22 1.08; H8 2.83 -1.54 1.01; H9 2.45 -0.76 2.57; Si10 0.33 -2.67 1.93; H11 -1.14 -2.69 2.00; H12 0.96 -2.69 3.27; H13 0.92 -3.66 1.01; Si(s) 0.33 -0.81 -0.66; F(l) 3.13 -3.17 -0.41; F(l) 1.98 -5.35 -0.23; F(l) 1.32 3.04 1.06"}, "notes": ["So that value says nothing of the layer's effect, and isn't given."], "doubts": ["Some of these results are doubtful; see the notes after them."], "notes_on_the_results": {"doubts": ["SiH3N(CH3)2*, with the layer, moves an atom of the slab by about 2.1 Å, so it doesn't simply lie on the face as that was cut.", "On PET-MAD 29 of 112 starts of SiH3N(CH3)2* broke up, so it may split where it reaches the slab, as most of those starts put it in a ready hole in the layer. Its state is only the lowest that stayed whole.", "The layer itself may not last. In rev-vdW-DF2 a structure of it in which one of the slab's atoms left its site lay 0.96 eV lower, and was set aside."]}, "run_times": ["a search for a fragment's layers with the learned potential PET-MAD (102 atoms): 4,499 s on 16 vCPUs (AMD EPYC).", "anneals by molecular dynamics, and relaxations with a learned potential, and not DFT (90 atoms): 86 s on one shared H100.", "relaxations with a learned potential, and not DFT, 2 runs (90 to 103 atoms): 1 to 2 s each on one shared H100.", "rev-vdW-DF2 relaxation of a slab in our DFT code, 12 runs (90 to 103 atoms): 73 to 1,330 s each on 16 vCPUs (AMD EPYC, Intel Xeon).", "rev-vdW-DF2 single point on a slab in our DFT code, with a search for lower electronic states, 6 runs (90 to 103 atoms): 33 to 426 s each on 16 vCPUs (AMD EPYC, Intel Xeon).", "a search for a fragment's poses with the learned potential PET-MAD (85 atoms): 1,448 s on 16 vCPUs (AMD EPYC).", "a search for a fragment's poses among spectators with the learned potential PET-MAD (103 atoms): 1,643 s on 16 vCPUs (Intel Xeon).", "r²SCAN+rVV10 single point on a slab in our DFT code, with a search for lower electronic states, 3 runs (90 to 103 atoms): 151 to 285 s each on 16 vCPUs (AMD EPYC).", "optB88-vdW single point on a slab in our DFT code, with a search for lower electronic states, 3 runs (90 to 103 atoms): 50 to 81 s each on 16 vCPUs (AMD EPYC, Intel Xeon).", "RPBE single point on a slab in our DFT code, with a search for lower electronic states, 3 runs (90 to 103 atoms): 36 to 92 s each on 16 vCPUs (AMD EPYC, Intel Xeon).", "rev-vdW-DF2 force constants of an adsorbate by finite differences in our DFT code, 3 runs (103 atoms): 312 to 521 s each on 16 vCPUs (AMD EPYC)."]}